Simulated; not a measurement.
{"formula": "Ba4PtCu3", "space_group": "Pmm2", "property": "electric field gradients and quadrupole couplings", "method": {"name": "r²SCAN", "program": "dft", "known_error": "These runs use's own PAW data, which differ from the ground state's."}, "notes": ["The gradients are for atoms at rest. Vzz is the tensor's principal value of largest size. A coupling is the size of eQVzz/h, for the isotope's tabulated quadrupole moment Q (Stone, IAEA, INDC(NDS)-0833, 2021). A site's number counts its element's sites in the structure's order.", "Spin–orbit coupling is left out, which can move the gradients at and beside Pt. In our tests it moved some heavy elements' by next to nothing, and Bi's in Bi₂Se₃ by over half.", "We haven't compared a gradient at Pt with measurement, so the known error doesn't cover it."], "caution": "Some of these results are doubtful; see the notes after them.", "values": {"sites": {"Ba1": {"Vzz_1e21_V_per_m2": 2.2, "asymmetry": 0.37, "isotope": "137Ba", "quadrupole_coupling_size_MHz": 12.6, "highest_NQR_line_MHz": 6.43}, "Ba2": {"Vzz_1e21_V_per_m2": -3.52, "asymmetry": 0.71, "isotope": "137Ba", "quadrupole_coupling_size_MHz": 20.1, "highest_NQR_line_MHz": 10.9}, "Ba3": {"Vzz_1e21_V_per_m2": -6.77, "asymmetry": 0.43, "isotope": "137Ba", "quadrupole_coupling_size_MHz": 38.7, "highest_NQR_line_MHz": 19.9}, "Ba4": {"Vzz_1e21_V_per_m2": 8.03, "asymmetry": 0.89, "isotope": "137Ba", "quadrupole_coupling_size_MHz": 45.8, "highest_NQR_line_MHz": 25.7}, "Pt": {"Vzz_1e21_V_per_m2": 17.5, "asymmetry": 0.76, "Vzz_axis": "along a"}, "Cu1": {"Vzz_1e21_V_per_m2": 5.65, "asymmetry": 0.61, "isotope": "63Cu", "quadrupole_coupling_size_MHz": 30.1, "highest_NQR_line_MHz": 15.9}, "Cu2": {"Vzz_1e21_V_per_m2": 3.85, "asymmetry": 0.75, "isotope": "63Cu", "quadrupole_coupling_size_MHz": 20.5, "highest_NQR_line_MHz": 11.2}, "Cu3": {"Vzz_1e21_V_per_m2": -3.82, "asymmetry": 0.74, "isotope": "63Cu", "quadrupole_coupling_size_MHz": 20.3, "highest_NQR_line_MHz": 11.0}}}, "structure": {"cell": {"a": 4.553, "b": 4.526, "c": 12.408}, "sites": [["Ba", "1a", 0, 0, 0], ["Ba", "1b", 0, 0.5, 0.2818], ["Ba", "1c", 0.5, 0, 0.5249], ["Ba", "1d", 0.5, 0.5, 0.7891], ["Pt", "1a", 0, 0, 0.7141], ["Cu", "1b", 0, 0.5, 0.6054], ["Cu", "1c", 0.5, 0, 0.1868], ["Cu", "1d", 0.5, 0.5, 0.0957]], "relaxed_in": "r²SCAN", "starting_structure": "a guess, made by putting other elements into a known structure and scaling its cell"}, "ground_state": {"method": "r²SCAN", "program": "dft", "energy_above_hull_meV_per_atom": 82, "magnetic_order": "none"}, "notes_on_the_results": {"notes": ["By Löwdin's projections in the DFT code, Pt's d orbitals hold 9.22 electrons, and dxy + dx²−y² − (dxz + dyz)/2 − dz² is −0.01, with z along the axis of Vzz. These counts move charge from anions to cations, so they compare only between sites with like neighbours, and to about 0.03 electron. A positive imbalance makes Vzz more positive, but uneven p orbitals, which aren't counted, often outweigh it.", "The gradient at Pt is what is left of large parts that cancel.", "At Ba1, Ba2, Ba3, Ba4, Cu1, Cu2 and Cu3, a coarser mesh of k-points may change the gradient by up to a quarter, or by 0.04 × 10²¹ V/m² where it is small.", "Where the asymmetry is near 1, Vzz's sign and axis say little."]}, "run_times": {"this_property": ["r²SCAN single point with electric field gradients (8 atoms, 1,560 k-points): 4.6 min on 4 vCPUs (Intel Xeon).", "r²SCAN single point with electric field gradients on a coarser k-mesh as a check (8 atoms, 726 k-points): 2.5 min on 4 vCPUs (Intel Xeon).", "r²SCAN single point (8 atoms, 336 k-points): 79 s on 4 vCPUs (AMD EPYC).", "Together these used 34 vCPU-minutes."]}}